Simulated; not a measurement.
{"step": "SiBrCl2* → SiCl2* + Br*", "face": "Mo₅Si₃(110)", "about": "Part of a network of reactions for the thermal atomic layer deposition of Mo5Si3 on itself. The slab was cut from the crystal at rev-vdW-DF2's lattice (a = 9.661, c = 4.905 Å), and is 6.8 Å thick, with its lowest 39% of atoms held and Si outermost. In rev-vdW-DF2 it had the lowest surface energy of 18 endings of 3 low-index faces that aren't polar, each in its smallest cell, at chemical potentials midway between those of the film's equilibria with its two neighbouring solids. In rev-vdW-DF2's tests of this slab with Cl, CO and an adatom, a finer k-mesh than the energies' moved an energy of adsorption by up to 0.01 eV (0.7%), a wider cell (where the site was the same) by 0.010 eV (0.5%), and more held layers by 0.11 eV (5.8%), where the percentages are of those energies' mean size.", "method": "Plane-wave PAW DFT in our DFT code. rev-vdW-DF2 made the structures and vibrations, from starts that learned potentials proposed, and r²SCAN+rVV10, optB88-vdW and RPBE are single points on those structures. optB88-vdW is close kin to rev-vdW-DF2, so their agreement shows little, and RPBE has no dispersion, so it binds large fragments too weakly. A star marks what is adsorbed. Each fragment is alone in its cell on a clean face, where a film that grows is crowded and rough. Energies are electronic, with no zero-point energy unless they say so. The slab is Mo30Si24, with its lowest 21 atoms held, in a cell of 1.01 nm² by 22.5 Å, with a dipole correction. Its k-mesh is 2×2 shifted for structures and 3×3 for energies, which are extrapolated from a Gaussian smearing of 0.2 eV. Each energy had a search for lower electronic states. rev-vdW-DF2's also tested for a magnet, and the other methods have spin only where it found one. Wavenumbers are with the slab held still, so by the reduced mass the stretch of a bond to one of its atoms is too low, by up to about half where that atom is much the lighter. Reactants and products are each at their lowest found, and apart, from runs that aren't among those timed here. Atoms count as bonded within 1.22 times the sum of their covalent radii plus 0.1 Å, and hollows of different stacking aren't told apart.", "search": "The learned potential PET-MAD began 18 scans and 40 guesses with the bonds half made, and refined the lowest, which it also tried at 24 other places. Another learned potential climbed from 32 copies of the lowest tops. DFT tried 4 of the lowest paths, and a lower one may exist. Moves between sites and conformers are taken to be faster than the step. One calculator jumped between all these structures, which is the likely cause of any warning on its trajectory's energy.", "known_errors": ["Against 15 barriers of small molecules on Ru, Rh, Ir and NiAl, derived from measurements (three are those of functionals that match molecular beams, one of them RPBE), the mean absolute error was 0.41 eV (46% of the mean size) in rev-vdW-DF2, 0.50 (55%) in r²SCAN+rVV10, 0.35 (39%) in optB88-vdW and 0.16 (18%) in RPBE. On average rev-vdW-DF2 put the 7 from the gas 0.56 eV (77%) too low, the 5 splittings on the surface 0.29 eV (31%) too low and the 3 recombinations 0.28 eV (22%) too high. In rev-vdW-DF2, 29 differences between them of over 0.2 eV (0.87 on average) were 58% off, and 86% had the right sign. So rev-vdW-DF2 missed our pass mark (0.2 eV and 25%, with differences under 50% off and 85% right in sign). RPBE met it. Trends between faces are barely tested. No measured case had a halogen, a precursor or a large ligand, or was on Mo or a silicide.", "A random 162 steps were searched again on PET-MAD alone, about three times as hard and from another seed. In rev-vdW-DF2 its top was over 0.1 eV lower (about 14% of a typical barrier) in 24, and that much higher in 11. Only 10 of the lower ones were converged saddles that lead to the products, and those were at most 0.5 eV lower.", "As a test of the program alone, VASP made r²SCAN+rVV10 single points on the same structures for 1099 steps of smaller fragments without spin. Its barriers differed from our DFT code's by a mean 0.004 eV (0.6% of their mean size), and by at most 0.03."], "outcome": "The top is a saddle that was converged on DFT's forces, with a negative curvature along its mode. DFT relaxations from its two sides gave the structures before and after it. Those could stop at 0.05 eV/Å, so either may be a shelf and no true minimum.", "top_above_the_reactants_eV": {"rev-vdW-DF2": 0.19, "r²SCAN+rVV10": 0.21, "optB88-vdW": 0.18, "RPBE": 0.08, "range": "0.13 eV, 79% of their mean size (0.03 eV without RPBE)"}, "reaction_energy_eV": {"rev-vdW-DF2": -0.98, "r²SCAN+rVV10": -1.03, "optB88-vdW": -0.98, "RPBE": -0.96, "range": "0.07 eV, 7% of their mean size (0.05 eV without RPBE)", "signs": "agree"}, "rates": {"about": "By transition-state theory, at kT/h over the highest in free energy of the top and the two sides, with no tunnelling, diffusion or count of equivalent paths. Where two fragments meet, a constant is per site, and is to be multiplied by both coverages. The adsorbate's atoms vibrate harmonically on a rigid slab, with imaginary modes and those under 50 cm⁻¹ raised to that, which understates the entropy of what is loosely bound.", "°C": [200, 300, 400], "forward": {"rev-vdW-DF2_zero_point_change_to_the_top_eV": -0.01, "rev-vdW-DF2_prefactor_over_the_top_at_300_°C_per_s": "3.3e+12", "log10_rate_constant_per_s": {"rev-vdW-DF2": [10.5, 10.9, 11.1], "r²SCAN+rVV10": [10.4, 10.8, 11.1], "optB88-vdW": [10.6, 11.0, 11.2], "RPBE": [11.7, 11.9, 12.0], "range": [1.3, 1.1, 0.9], "range_without_RPBE": [0.2, 0.2, 0.1]}}, "backward": {"rev-vdW-DF2_zero_point_change_to_the_top_eV": 0.0, "rev-vdW-DF2_prefactor_over_the_top_at_300_°C_per_s": "1.6e+12", "log10_rate_constant_per_s": {"rev-vdW-DF2": [-0.2, 1.9, 3.5], "r²SCAN+rVV10": [-1.0, 1.3, 2.9], "optB88-vdW": [-0.2, 2.0, 3.5], "RPBE": [1.1, 3.0, 4.4], "range": [2.1, 1.7, 1.5], "range_without_RPBE": [0.8, 0.7, 0.6]}}}, "in_rev-vdW-DF2": {"apart": {"SiBrCl2*": "Si to 1 Mo; Cl to 1 Mo", "Br*": "Br to 2 Mo", "SiCl2*": "Si to 2 Mo"}, "along_the_path": {"before": {"eV_against_the_top_on_the_structures_mesh": -0.19, "parting_Si2–Br4_Å": 2.28, "bonded": "Si to 1 Mo; Cl to 1 Mo"}, "top": {"eV_against_the_top_on_the_structures_mesh": 0.0, "parting_Si2–Br4_Å": 2.4, "bonded": "Si to 1 Mo; Br to 1 Si"}, "after": {"eV_against_the_top_on_the_structures_mesh": -0.49, "parting_Si2–Br4_Å": 4.16, "bonded": "Si to 2 Mo; Br to 1 Si"}}, "at_the_top": {"bonds_to_the_slab_Å": {"Si2–Mo(s)": [2.5], "Br4–Si(s)": [2.82]}, "own_bonds_Å": {"Cl1–Si2": 2.09, "Si2–Cl3": 2.11, "Si2–Br4": 2.4}, "bader_charge_e": -0.4, "bader_charges_e": {"Cl1": -0.74, "Si2": 1.62, "Cl3": -0.74, "Br4": -0.55}, "work_function_eV": {"clean": 4.92, "with_it": 5.34}, "d_band_centre_of_the_bonded_atoms_when_clean_eV": -0.32, "largest_move_of_a_slab_atom_Å": 0.14, "wavenumbers_cm-1": "3i 27 32 74 93 115 143 145 227 303 465 484", "structure_Å": "Cl1 0.00 0.00 2.62; Si2 -1.26 1.31 1.58; Cl3 -3.15 0.88 2.42; Br4 -0.82 3.37 2.73; Mo(s) -0.93 1.63 -0.87; Si(s) -0.44 4.00 0.01"}}, "run_times": ["a search for a fragment's poses with the learned potential PET-MAD (58 atoms): 340 s on 16 vCPUs (Intel Xeon).", "a search for a step's saddles with the learned potential PET-MAD (58 atoms): 420 s on 16 vCPUs (Intel Xeon).", "rev-vdW-DF2 search for a saddle and its ends in our DFT code, with the learned potential PET-MAD choosing the steps, 2 runs (58 atoms): 409 to 648 s each on 16 vCPUs (AMD EPYC).", "rev-vdW-DF2 relaxation of a slab in our DFT code (54 atoms): 20 s on 16 vCPUs (AMD EPYC).", "rev-vdW-DF2 single point on a slab in our DFT code, with a search for lower electronic states, 3 runs (54 to 58 atoms): 14 to 190 s each on 16 vCPUs (AMD EPYC, Intel Xeon).", "r²SCAN+rVV10 single point on a slab in our DFT code, with a search for lower electronic states, 2 runs (54 to 58 atoms): 84 to 105 s each on 16 vCPUs (AMD EPYC, Intel Xeon).", "optB88-vdW single point on a slab in our DFT code, with a search for lower electronic states, 2 runs (54 to 58 atoms): 19 to 26 s each on 16 vCPUs (AMD EPYC).", "RPBE single point on a slab in our DFT code, with a search for lower electronic states, 2 runs (54 to 58 atoms): 16 to 23 s each on 16 vCPUs (AMD EPYC).", "searches for saddles and their ends with a learned potential, and not DFT (58 atoms): 19 s on one shared H100.", "rev-vdW-DF2 force constants of an adsorbate by finite differences in our DFT code (58 atoms): 372 s on 16 vCPUs (Intel Xeon)."]}